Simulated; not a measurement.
{"formula": "MgIr3P2", "space_group": "C2/m", "property": "electric field gradients and quadrupole couplings", "method": {"name": "r²SCAN", "program": "dft", "known_error": "These runs use's own PAW data, which differ from the ground state's."}, "notes": ["The gradients are for atoms at rest. Vzz is the tensor's principal value of largest size. A coupling is the size of eQVzz/h, for the isotope's tabulated quadrupole moment Q (Stone, IAEA, INDC(NDS)-0833, 2021). A site's number counts its element's sites in the structure's order.", "Spin–orbit coupling is left out, which can move the gradients at and beside Ir. In our tests it moved some heavy elements' by next to nothing, and Bi's in Bi₂Se₃ by over half."], "caution": "Some of these results are doubtful; see the notes after them.", "structure": {"cell": {"a": 15.489, "b": 3.875, "c": 9.419, "beta": 105.83}, "sites": [["Mg", "2a", 0, 0, 0], ["Mg", "4i", 0.1679, 0, 0.7194], ["Ir", "2d", 0, 0.5, 0.5], ["Ir", "4i", 0.0222, 0, 0.2992], ["Ir", "4i", 0.2159, 0, 0.3997], ["Ir", "4i", 0.3172, 0, 0.0569], ["Ir", "4i", 0.3754, 0, 0.7959], ["P", "4i", 0.1917, 0, 0.1356], ["P", "4i", 0.3619, 0, 0.5436], ["P", "4i", 0.4508, 0, 0.2213]], "relaxed_in": "r²SCAN", "starting_structure": "a calculated one from the Alexandria database"}, "values": {"sites": {"Mg1": {"Vzz_1e21_V_per_m2": -2.66, "asymmetry": 0.36, "isotope": "25Mg", "quadrupole_coupling_size_MHz": 12.8, "highest_NQR_line_MHz": 3.74}, "Mg2": {"Vzz_1e21_V_per_m2": 0.53, "asymmetry": 0.8, "isotope": "25Mg", "quadrupole_coupling_size_MHz": 2.55, "highest_NQR_line_MHz": 0.698}, "Ir1": {"Vzz_1e21_V_per_m2": -13.3, "asymmetry": 0.46, "Vzz_axis": "towards a neighbouring P", "isotope": "191Ir", "quadrupole_coupling_size_MHz": 262, "highest_NQR_line_MHz": 136}, "Ir2": {"Vzz_1e21_V_per_m2": 11.3, "asymmetry": 0.48, "Vzz_axis": "at 60° to its shortest bond (to P)", "isotope": "191Ir", "quadrupole_coupling_size_MHz": 223, "highest_NQR_line_MHz": 116}, "Ir3": {"Vzz_1e21_V_per_m2": -5.52, "asymmetry": 0.98, "isotope": "191Ir", "quadrupole_coupling_size_MHz": 109, "highest_NQR_line_MHz": 62.6}, "Ir4": {"Vzz_1e21_V_per_m2": -11.3, "asymmetry": 0.71, "Vzz_axis": "towards a neighbouring P", "isotope": "191Ir", "quadrupole_coupling_size_MHz": 223, "highest_NQR_line_MHz": 120}, "Ir5": {"Vzz_1e21_V_per_m2": -9.24, "asymmetry": 0.34, "Vzz_axis": "at 23° to its shortest bond (to P)", "isotope": "191Ir", "quadrupole_coupling_size_MHz": 182, "highest_NQR_line_MHz": 92.8}, "P1": {"Vzz_1e21_V_per_m2": -3.78, "asymmetry": 0.96}, "P2": {"Vzz_1e21_V_per_m2": -5.21, "asymmetry": 0.86}, "P3": {"Vzz_1e21_V_per_m2": 7.41, "asymmetry": 0.31}}}, "ground_state": {"method": "r²SCAN", "program": "dft", "energy_above_hull_meV_per_atom": 61, "magnetic_order": "none"}, "notes_on_the_results": {"notes": ["By Löwdin's projections in the DFT code, Ir1's d orbitals hold 8.10 electrons, and dxy + dx²−y² − (dxz + dyz)/2 − dz² is +0.21, with z along the axis of Vzz; Ir2's d orbitals hold 8.17 electrons, and dxy + dx²−y² − (dxz + dyz)/2 − dz² is −0.17, with z along the axis of Vzz; Ir4's d orbitals hold 8.24 electrons, and dxy + dx²−y² − (dxz + dyz)/2 − dz² is +0.17, with z along the axis of Vzz. These counts move charge from anions to cations, so they compare only between sites with like neighbours, and to about 0.03 electron. A positive imbalance makes Vzz more positive, but uneven p orbitals, which aren't counted, often outweigh it.", "The gradient at Ir1, Ir2, Ir3, Ir4 and Ir5 is less sure than the known error says.", "At Mg1, Mg2, P1, P2 and P3, a coarser mesh of k-points may change the gradient by up to a quarter, or by 0.04 × 10²¹ V/m² where it is small.", "Where the asymmetry is near 1, Vzz's sign and axis say little."]}, "run_times": {"this_property": ["r²SCAN single point with electric field gradients (18 atoms, 784 k-points): 43 s on 16 vCPUs (Intel Xeon).", "r²SCAN single point with electric field gradients on a coarser k-mesh as a check (18 atoms, 400 k-points): 2.8 min on 4 vCPUs (Intel Xeon).", "r²SCAN single point (18 atoms, 400 k-points): 20 s on 16 vCPUs (AMD EPYC).", "Together these used 28 vCPU-minutes."]}}